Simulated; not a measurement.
{"formula": "Y2Ir3AuGe4", "space_group": "P-4m2", "property": "Bader charges", "method": {"name": "r²SCAN, with Bader's analysis of the density", "program": "our DFT code", "known_error": "In our tests on over 100 crystals, our DFT code's and VASP's mean charges of an element differed by 0.01 e in the median, and by about 0.3 e at most, in perchlorates, where our DFT code's match a calculation with all the electrons."}, "notes": ["Sites are numbered by element in the order of the structure's list, and are given only where an element's atoms differ by 0.05 e or more.", "A Bader charge is not an oxidation state: in a salt it's usually smaller, and in an alloy it also counts how the atoms share the space.", "Our own script averages the atoms' charges, and gives any maximum of the density on a bond between two like atoms of a non-metal or metalloid to those atoms.", "Electrons between the atoms, as in an electride, count as an atom's unless the density has a maximum there.", "The values leave out spin–orbit coupling."], "values": {"mean_charges_e": {"Y": 1.82, "Ir": -1.3, "Au": -0.69, "Ge": 0.24}, "charges_of_unlike_sites_e": {"Ir1": -0.92, "Ir2": -1.49, "Ge1": 0.3, "Ge2": 0.29, "Ge3": 0.19}, "mean_basin_volumes_Å3": {"Y": 15.4, "Ir": 23.2, "Au": 21.3, "Ge": 15.1}}, "structure": {"cell": {"a": 4.237, "c": 10.162}, "sites": [["Y", "2g", 0, 0.5, 0.2613], ["Ir", "1a", 0, 0, 0], ["Ir", "2g", 0, 0.5, 0.6246], ["Au", "1b", 0.5, 0.5, 0], ["Ge", "1c", 0.5, 0.5, 0.5], ["Ge", "1d", 0, 0, 0.5], ["Ge", "2g", 0, 0.5, 0.8589]], "relaxed_in": "r²SCAN", "starting_structure": "a calculated one from the Alexandria database"}, "ground_state": {"method": "r²SCAN", "program": "our DFT code", "energy_above_hull_meV_per_atom": 77, "magnetic_order": "none"}, "run_times": {"this_property": ["Our DFT code, r²SCAN single point with Bader charges (10 atoms, 486 k-points): 47 s on 4 vCPUs (AMD EPYC)."]}}